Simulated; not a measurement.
{"formula": "B2O3", "space_group": "Cmc2_1", "property": "effective masses", "method": {"name": "r²SCAN without spin–orbit coupling or phonons, as the bare bands' conductivity masses, averaged over each edge's carriers at 300 K", "program": "The DFT code and BoltzTraP2 26.3.1", "known_error": "In our tests against HSE06 with spin–orbit coupling, r²SCAN's mean masses were 8% off for the electrons of 12 semiconductors and 13% off for the holes of nine, which were mostly too light."}, "notes": ["A carrier's mass is the harmonic mean over directions.", "The distance to the next band is the least at one k-point, among the states within 0.1 eV of the edge.", "Coordinates of k are in the reciprocal axes of the conventional cell.", "The remaining notes are on the crystal's structure and ground state.", "The measured crystal that matches it was made under high pressure, and may be only metastable at normal pressure.", "A real form can lie above another if it is made at high pressure or temperature. DFT can also misrank two forms, as r²SCAN puts rutile above anatase, and hcp Co above bcc.", "The gap in r²SCAN is typically 20 to 30% too narrow, by our tests."], "caution": "The crystal's structure or ground state is in some doubt; see the notes after the results.", "structure": {"cell": {"a": 7.809, "b": 4.617, "c": 4.132}, "sites": [["B", "8b", 0.1651, 0.1591, 0], ["O", "4a", 0, 0.2453, 0.9325], ["O", "8b", 0.2091, 0.1304, 0.3505]], "relaxed_in": "r²SCAN", "starting_structure": "a measured one from the Crystallography Open Database"}, "values": {"electron_mass_mₑ": 0.62, "electron_masses_by_direction_mₑ": {"along c": 0.49, "along b": 0.6, "along a": 0.92}, "electron_density_of_states_mass_mₑ": 0.63, "effective_density_of_conduction_states_at_300_K_per_cm3": 1.3e+19, "conduction_bottom_at": "Γ", "distance_to_the_next_conduction_band_eV": 0.65, "hole_mass_mₑ": 3.0, "hole_masses_by_direction_mₑ": {"along a": 2.4, "along c": 2.5, "along b": 5.1}, "hole_density_of_states_mass_mₑ": 7.6, "effective_density_of_valence_states_at_300_K_per_cm3": 5.3e+20, "valence_top_at": "near k = (0, 0.2, 0.39)", "distance_to_the_next_valence_band_eV": 0.0}, "ground_state": {"method": "r²SCAN", "program": "dft", "energy_above_hull_meV_per_atom": 11, "magnetic_order": "none"}, "notes_on_the_results": {"notes": ["The remaining notes are on the crystal's structure and ground state.", "The crystal lies 11 meV per atom above another structure of this formula, a measured one (COD 1510796) in space group P3_121."]}, "run_times": {"this_property": ["r²SCAN single point with band energies, 4 runs (10 atoms, 120 k-points): from 5 s (bands at 1 k-point) to 18 s (bands at 283 k-points) on 4 vCPUs (AMD EPYC), summing to 47 s.", "r²SCAN single point with band energies, 2 runs (10 atoms, 120 k-points, bands at 320 k-points): 7 to 12 s each on 16 vCPUs (AMD EPYC).", "BoltzTraP2, band interpolation and Boltzmann transport (10 atoms, 3 bands, 615 irreducible k-points): 11 s on 4 vCPUs (AMD EPYC).", "Together these used 8.9 vCPU-minutes."]}}